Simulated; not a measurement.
{"formula": "CuInS2", "space_group": "I-42d", "property": "relaxed structure and ground state", "method": {"name": "vdW-DF2", "program": "VASP 6.6.1", "in_general": "The crystal is relaxed with density functional theory in VASP, a plane-wave PAW code, using vdW-DF2, a nonlocal van der Waals functional, with spin. DFT starts from a learned potential's guess (PET-MAD or PET-OMat) where that lies near the starting structure, and from the starting structure too where the guess goes far. A few collinear magnetic orders are tried wherever a moment survives, and the relaxation keeps the starting symmetry unless such an order lowers it. All this is at 0 K, for perfectly ordered crystals, without zero-point energy, spin–orbit coupling or a Hubbard U. VASP gives the energies, forces and stresses, and our own optimiser moves the atoms and the cell, with the stress corrected for the finite cutoff."}, "structure": {"cell": {"a": 5.745, "c": 11.572}, "sites": [["Cu", "4a", 0, 0, 0], ["In", "4b", 0, 0, 0.5], ["S", "8d", 0.2242, 0.25, 0.125]], "relaxed_in": "vdW-DF2", "starting_structure": "a measured one from the Crystallography Open Database", "before_relaxation": {"space_group": "I-42d", "cell": {"a": 5.523, "c": 11.12}, "sites": [["Cu", "4a", 0, 0, 0], ["In", "4b", 0, 0, 0.5], ["S", "8d", 0.214, 0.25, 0.125]]}}, "values": {"volume_Å3_per_atom": 23.87, "density_g_per_cm3": 4.22, "formation_energy_eV_per_atom": -0.568, "band_gap_eV": 0.0, "magnetic_order": "none"}, "measured": ["Measured at an unlisted temperature: a = 5.523 Å and c = 11.120 Å (Brandt et al., Solid State Communications, 1973; COD 9009929). The relaxed volume is 12.6% larger. In the measured cell, the relaxed fractional coordinates put every atom within 0.06 Å of its measured place."], "notes_on_the_results": {"notes": ["Relaxed CuInS₂: space group I-42d, 8 atoms in the primitive cell, 23.87 Å³ per atom, 4.22 g/cm³", "Neighbours: Cu has 4 S at 2.41 Å [CuS₄ tetrahedron]. In has 4 S at 2.58 Å [InS₄ tetrahedron]. S has 2 Cu at 2.41 Å and 2 In at 2.58 Å.", "Formation energy: −0.568 eV per atom, from fcc Cu (space group Fm-3m), tetragonal In (space group I4/mmm) and orthorhombic S₈ (space group Fddd).", "Magnetism: no moments. No lower state came from starting with parallel spins.", "Band gap (vdW-DF2): none, or under 0.05 eV, as the valence and conduction bands touch or nearly do. They are at most 0.01 eV apart, and the search goes no further. The density of states at the Fermi level, averaged over about 0.1 eV, is under 0.02 per eV per atom."]}, "run_times": {"this_calculation": ["VASP, vdW-DF2 single point, 4 runs (8 atoms): from 35 s (32 k-points, spin-polarised, light settings) to 68 s (245 k-points) on 16 vCPUs (AMD EPYC), summing to 3.5 min.", "The learned potential PET-OMat, finite-difference Hessian to precondition DFT's relaxation (8 atoms): 10 s on 4 vCPUs (AMD EPYC).", "VASP, vdW-DF2 relaxation (8 atoms, 147 k-points, 3 steps): 1.9 min on 16 vCPUs (Intel Xeon).", "VASP, vdW-DF2 single point with band energies (8 atoms, 245 k-points, bands at 273 k-points): 5.9 min on 16 vCPUs (AMD EPYC).", "Together these used 3.0 vCPU-hours."]}}